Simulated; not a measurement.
{"formula": "EuRu4B4", "space_group": "I4_1/acd", "property": "orbital make-up of the electronic states", "method": {"name": "r²SCAN, with Löwdin's projections of the states", "program": "our DFT code", "known_error": "In our tests on 61 crystals, our DFT code and VASP agreed within 0.05 eV on a centre and 1 point on a share nine times in ten, but another choice of orbitals often changes a share by 10 to 60% of itself, and typically moves a centre by 0.1 eV, or by 0.3 for an early metal's d and 0.7 for a metal's p."}, "notes": ["Our DFT code projects the states on free atoms' orbitals, made orthogonal by Löwdin's method, and our own script averages over energy, so counts and shares are approximate.", "A shell's centre is the mean energy of the middle 80% of its filled states, over all its element's atoms, and its marks are the means around their 10% and 90% points. Its count includes its share of the bonds, so a formally empty shell has one too.", "Energies are from the Fermi level, and states are counted down to −12 eV, or −17 for Eu 5d and B 2p. A shell may have gaps between its marks, so its centre is a mean and needn't be a level. Weight in a distant band can pull a mark far out, and the centre too.", "Densities of states are of both spins, and are converged to about 5%, except beside narrow peaks and in dips. Those at the Fermi level are averaged over about 0.1 eV, so beside a steep edge they take in its tail.", "The rest of the states lies in shells that aren't named, such as most elements' outer s, or in no orbital, as between the atoms. Most metals' empty p shells aren't projected on, so their neighbours' counts and shares take in part of that weight.", "The d shell of Eu is wide enough to take in part of the neighbours' states, so its weight in the filled states and at the Fermi level can be too high.", "These states are calculated without spin–orbit coupling, which would split Eu 4f.", "The remaining notes are on the crystal's structure and ground state.", "A real form can lie above another if it is made at high pressure or temperature. DFT can also misrank two forms, as r²SCAN puts rutile above anatase, and hcp Co above bcc.", "r²SCAN puts Eu's filled 4f levels too high, which narrows the gap of a compound of divalent Eu or closes it, and its volume can be 5% too small. It also binds trivalent Eu too weakly, by about 0.6 eV for each Eu atom beyond its usual error, in our test against measurement.", "r²SCAN can choose the wrong magnetic order in a metal."], "caution": "The crystal's structure or ground state is in some doubt; see the notes after the results.", "structure": {"origin_choice": 2, "cell": {"a": 7.491, "c": 15.041}, "sites": [["Eu", "8b", 0, 0.25, 0.125], ["Ru", "32g", 0.1148, 0.1033, 0.437], ["B", "32g", 0.1416, 0.0834, 0.2937]], "relaxed_in": "r²SCAN", "starting_structure": "a calculated one from the Materials Project"}, "values": {"filled_shells": {"Eu 5d": {"electrons_per_atom": 1.9, "centre_eV": -3.54, "lower_mark_eV": -9.0, "upper_mark_eV": -0.4}, "Eu 4f": {"electrons_per_atom": 6.6, "centre_eV": -0.62, "lower_mark_eV": -1.1, "upper_mark_eV": -0.3}, "Ru 4d": {"electrons_per_atom": 7.2, "centre_eV": -2.82, "lower_mark_eV": -6.0, "upper_mark_eV": -0.5}, "B 2p": {"electrons_per_atom": 2.3, "centre_eV": -4.15, "lower_mark_eV": -7.2, "upper_mark_eV": -1.4}}, "states_at_the_fermi_level_per_eV_per_atom": 0.88, "mean_states_per_eV_per_atom_in_ranges_from_the_fermi_level": {"−1.5 to 0 eV": 1.23, "−0.3 to 0 eV": 1.05, "0 to 0.3 eV": 0.66, "0 to 1.5 eV": 0.34}, "shares_at_the_fermi_level_percent": {"Ru 4d": 57, "Eu 4f": 24, "B 2p": 9, "Eu 5d": 5, "the rest": 5}, "states_at_the_fermi_level_per_eV_per_atom_of_its_element": {"Eu 5d": 0.4, "Eu 4f": 1.87, "Ru 4d": 1.13, "B 2p": 0.19}}, "ground_state": {"method": "r²SCAN", "program": "our DFT code", "energy_above_hull_meV_per_atom": 59, "magnetic_order": "ferromagnetic", "kind_of_order_is_decided_in_this_method": false}, "notes_on_the_results": {"notes": ["Within 1.5 eV of the Fermi level the density of states, per eV and atom and averaged over about 0.1 eV, is highest (1.93) at −0.50 eV. It stays above half of that from −1.08 to −0.03 eV. Within 1.5 eV of the Fermi level it is lowest (0.036) at +0.60 eV.", "The remaining notes are on the crystal's structure and ground state.", "Another structure of this formula, one built by analogy with a form of LaRu₄B₄, in space group P4_2/n, lies 50 meV per atom below the crystal.", "The magnetic order is undecided, since the lowest states are too close to rank with confidence."]}, "run_times": {"this_property": ["Our DFT code, r²SCAN single point with density of states (36 atoms, 6×6×6 k-mesh, 10×10×10 k-mesh for the density of states, spin-polarised): 3.3 min on 16 vCPUs (AMD EPYC)."]}}